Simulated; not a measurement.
{"formula": "CrPSe3S", "space_group": "C2/m", "property": "magnetic ordering temperature, exchange couplings and magnons", "method": {"name": "r²SCAN+rVV10 fit to collinear orders' energies, with a classical Monte Carlo", "program": "The DFT code and UppASD 6.0.2", "known_error": "On insulators in our tests, it came within a quarter of the measured ordering temperature for 8 of 17, and was mostly too high."}, "notes": ["The couplings are from the energies of collinear orders, with the relaxed crystal held. 19 runs were made, in cells of up to 24 atoms. The k-meshes have 36 to 72 points.", "The Curie–Weiss temperature is much rougher than an ordering temperature, and can have the wrong sign where couplings compete.", "A coupling's neighbours are the number of such pairs that an atom of its first site has, on average.", "With the same couplings, quantum spins S would have mean-field and Curie–Weiss temperatures (S + 1)/S times as large as these classical ones.", "For Cr, Mn, Fe and Ni, r²SCAN's couplings are about 1.2 to 2.2 times too strong (judging by Alaei et al., arXiv:2504.15764). Classical spins order too low, which partly hides that in the temperature.", "The remaining notes are on the crystal's structure and ground state.", "Without a U, the gap in r²SCAN+rVV10 of a compound with moments on an open d shell can be several times too narrow.", "r²SCAN+rVV10 can choose the wrong magnetic order, or give one to a crystal that really has none."], "caution": "Some of these results are doubtful; see the notes after them.", "structure": {"cell": {"a": 11.249, "b": 7.478, "c": 6.41, "beta": 92.38}, "sites": [["Cr", "4g", 0, 0.2486, 0], ["P", "4i", 0.2905, 0, 0.1606], ["Se", "4i", 0.3721, 0, 0.8448], ["Se", "8j", 0.1341, 0.2581, 0.696], ["S", "4i", 0.1052, 0, 0.1846]], "relaxed_in": "r²SCAN+rVV10", "starting_structure": "a calculated one from the Open Quantum Materials Database"}, "values": {"neel_temperature_K": 68, "mean_field_temperature_K": 165, "curie_weiss_temperature_K": 165, "model_keeps_the_order": true, "magnon_bandwidth_meV": 60, "mean_spins_with_what_they_induce_μB": {"Cr": 3.0}, "chief_couplings": [{"pair": "Cr–Cr", "distance_Å": 3.72, "neighbours": 1, "J_meV": 7.6}, {"pair": "Cr–Cr", "distance_Å": 3.76, "neighbours": 1, "J_meV": 21.0}, {"pair": "Cr–Cr", "distance_Å": 6.75, "neighbours": 4, "J_meV": 4.1}, {"pair": "Cr–Cr", "distance_Å": 7.48, "neighbours": 2, "J_meV": -1.1}]}, "ground_state": {"method": "r²SCAN+rVV10", "program": "dft", "energy_above_hull_meV_per_atom": 12, "magnetic_order": "antiferromagnetic"}, "notes_on_the_results": {"notes": ["They are fitted to E = −Σ J e·e over pairs of unit vectors, so a positive J favours parallel spins. There are 8 couplings, out to 7.5 Å, which take in those of longer bonds. Of the couplings, 4 are too small to tell from none, and taken as none. The fit misses the energies by 0.81 meV per spin, where those energies span 47 meV per spin. With only 7 of the couplings it misses by 1.1, so the others may be standing in for something else, and the results are rough.", "All of one atom's couplings add up to: Cr +42.6 meV.", "In the model this order is stable against every small turn, so no spiral, canting or other order lies lower.", "In one direction its order has next to no stiffness, since its layers or chains are hardly coupled or since couplings cancel, and a lone layer or chain of such spins never quite orders. So the Monte Carlo's figure is only an estimate: the temperature at which the order spreads across the finite sample that was simulated, or across one of its layers. Whether and where the real crystal orders would depend on its anisotropy and on quantum fluctuations, which are left out.", "The magnons are from linear spin-wave theory without anisotropy, and a softer mode lies below the long waves, so no speed is given for them."]}, "run_times": {"this_property": ["r²SCAN+rVV10 single point, 19 runs (spin-polarised): from 8 s (12 atoms, 72 k-points) to 44 s (24 atoms, 40 k-points) on 16 vCPUs (AMD EPYC), summing to 6.0 min.", "UppASD, classical Heisenberg Monte Carlo temperature scan with the model's ground state and spin waves (4 spins and 16 couplings per cell, supercells of some thousands of spins): 35 s on 16 vCPUs (AMD EPYC).", "Together these used 1.7 vCPU-hours."]}}